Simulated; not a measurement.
{"formula": "LaAg3F6", "space_group": "P2_1/c", "property": "electric field gradients and quadrupole couplings", "method": {"name": "r²SCAN", "program": "dft", "known_error": "In our tests on 74 crystals, 83 quadrupole couplings of various elements lay typically 10% from the measured ones, and within 25% four times in five, though small ones can be far off."}, "notes": ["The gradients are for atoms at rest. Vzz is the tensor's principal value of largest size. A coupling is the size of eQVzz/h, for the isotope's tabulated quadrupole moment Q (Stone, IAEA, INDC(NDS)-0833, 2021). A site's number counts its element's sites in the structure's order.", "The remaining notes are on the crystal's structure and ground state.", "r²SCAN puts Cu's and Ag's filled d levels too high, so such a compound's gap is typically 1 to 2 eV too narrow, and can close."], "caution": "The crystal's structure or ground state is in some doubt; see the notes after the results.", "values": {"sites": {"Ag1": {"Vzz_1e21_V_per_m2": -10.4, "asymmetry": 0.49}, "Ag2": {"Vzz_1e21_V_per_m2": 4.93, "asymmetry": 0.47}, "La": {"Vzz_1e21_V_per_m2": -3.16, "asymmetry": 0.28, "Vzz_axis": "at 49° to its shortest bond (to F)", "isotope": "139La", "quadrupole_coupling_size_MHz": 15.7, "highest_NQR_line_MHz": 3.34}, "F1": {"Vzz_1e21_V_per_m2": -3.13, "asymmetry": 0.8}, "F2": {"Vzz_1e21_V_per_m2": -6.76, "asymmetry": 0.59}, "F3": {"Vzz_1e21_V_per_m2": -4.26, "asymmetry": 0.33}}}, "structure": {"cell": {"a": 7.295, "b": 5.592, "c": 7.894, "beta": 112.22}, "sites": [["Ag", "2a", 0, 0, 0], ["Ag", "4e", 0.1524, 0.0109, 0.675], ["La", "2d", 0.5, 0, 0.5], ["F", "4e", 0.162, 0.1633, 0.3705], ["F", "4e", 0.239, 0.707, 0.4529], ["F", "4e", 0.4461, 0.2356, 0.2191]], "relaxed_in": "r²SCAN", "starting_structure": "a calculated one from the Alexandria database"}, "ground_state": {"method": "r²SCAN", "program": "dft", "energy_above_hull_meV_per_atom": 98, "magnetic_order": "none"}, "notes_on_the_results": {"notes": ["The remaining notes are on the crystal's structure and ground state.", "The crystal's relaxation moved far from the starting structure."]}, "run_times": {"this_property": ["r²SCAN single point with electric field gradients (20 atoms, 144 k-points): 12 s on 16 vCPUs (AMD EPYC)."]}}